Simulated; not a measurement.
{"material": "perovskite BaTiO₃, as a (001) film clamped to the lattice of SrRuO₃", "wanted": "its permittivity, soft modes and gap, as a capacitor's dielectric", "series": ["perovskite ATiO₃, as a (001) film clamped to the lattice of SrRuO₃: A changes", "perovskite BaTiO₃, as a (hkl) film clamped to the lattice of SrRuO₃: the film's plane changes", "perovskite BaTiO₃, as a (001) film clamped to the lattice of an electrode: the electrode changes"], "method": "Plane-wave PAW DFT in VASP 6.6.1 (a patched build, r10), at 0 K and without spin, in a neutral periodic cell, Ba₄Ti₄O₁₂. It has a cutoff of 600 eV, mostly the GW potentials, a correction for Pulay stress, and 16 k-points, moved a quarter of a step off Γ. The learned potential PET-MAD searched for distortions from 34 shaken starts, in 2 orientations, and PBEsol relaxed its lowest minimum. Each functional relaxed the atoms and the lattice itself, and went on downhill wherever a vibration at Γ was unstable, alone or with a strain, whose stiffness was taken from the learned potential. So only distortions with this cell's period were tried. The film is a bulk cell with no surfaces, which can stretch and shear out of its plane. Its strain is counted from the stress-free cell's lattice in the same functional, made cubic at its own volume, and is positive in tension. The electrode gives only its lattice, which is relaxed in that functional without spin. The misfit is between the two crystals' lattices, each averaged to its ideal phase's symmetry. Force constants are by central differences: along all 57 directions in PBEsol, and along the soft and polar ones (14 in r²SCAN+rVV10 and 14 in the LDA) in the others, with PBEsol's between the rest. Optical permittivities and Born charges are by perturbation theory, which VASP doesn't have for meta-GGAs. So each permittivity that is labelled r²SCAN+rVV10 has that functional's structure and forces, but PBEsol's optical part and Born charges on that structure. For fields of 1 MV/cm, the atoms are relaxed at fixed strain under the field's forces on their zero-field Born charges, with the symmetry that the field leaves. Gaps are on a finer mesh through Γ. A hybrid's is for the r²SCAN+rVV10 structure, as PBEsol's gap there plus the hybrid's change from it on a coarse mesh. The dielectric-dependent hybrid is PBE0 with its share of exact exchange set to 1 over PBEsol's mean optical permittivity there.", "definitions": "Permittivities are relative and at fixed strain, for one domain with classical ions at 0 K, and have no part from moving walls, hopping defects or carriers. a, b and c are the conventional axes of the ideal perovskite structure, as this cell deforms them. Where it shears them, values along a, b and c are along the three perpendicular directions that lie nearest to them. A mean is a third of the trace. A numerical range is for every force constant being 0.1 eV/Å² stiffer or softer, and a permittivity is given as over a value where a direction that carries a dipole is too flat to resolve. The permittivity between two fields is the change in electric displacement over the change in field, each applied to the relaxed cell. An axis's soft mode is the lowest transverse vibration that gives at least a tenth of the ions' permittivity along it, or else the one that gives most. Where several give about a tenth, a slight change in the forces can change which that is. Even with no strain, a film's plane can split equal vibrations, and so their share. A negative frequency is an imaginary one. A polar distortion is one that allows a polarisation which the ions on their ideal sites wouldn't, and may be only a dopant's off-centring. Shifts are from the nearest ideal sites, less the anions' mean shift. Their polarisation has no part from the electrons, and includes that of the atoms that move around a dopant or vacancy, which isn't ferroelectricity. Space groups hold within 0.012 Å, and coordinations are Hoppe's effective ones. A cell's framework is the bonds of the cations on Ti's sites, up to 1.3 times each one's mean length. The cell counts as its phase while it keeps most of the ideal framework's bonds, gains few others, and keeps roughly its shape, so it may be tilted, distorted, or rebuilt around a dopant.", "known_errors": ["Against measurements, where the first method is judged by marks that were set beforehand. In these checks alone, a cell with any polar distortion counts as having a 1/ε of 0, since none of the measured crystals is ferroelectric.", "1/ε of titanates and KTaO₃ at room temperature, in r²SCAN+rVV10, PBEsol and the LDA: 5 values are off by a mean 46%, 61% and 32%, or with signs −43%, −61% and −12% (mark 20%). That misses. Scored again afterwards, with each polar cell's own permittivity: 5 values are off by a mean 36%, 42% and 32%, or with signs −33%, −41% and −12%.", "1/ε of rutile, titanates and BaZrO₃ under 50 K, in r²SCAN+rVV10, PBEsol and the LDA: 6 values are off by a mean 32%, 49% and 31%, or with signs −27%, −49% and −2.7% (mark 20%). That misses.", "1/ε between undoped oxides or their axes, in r²SCAN+rVV10, PBEsol and the LDA: 20 changes are off by 23%, 24% and 26% of their mean size (mark 50%); the sign is right in 20, 20 and 20 of 20 (mark 80%). That passes. Scored again afterwards, with each polar cell's own permittivity: 20 changes are off by 24%, 26% and 26% of their mean size; the sign is right in 20, 19 and 20 of 20.", "Whether a crystal, alloy or strained film is ferroelectric when cold, in r²SCAN+rVV10, PBEsol and the LDA: it's right in 17, 15 and 17 of 19 (mark 80%). That passes.", "Anatase's soft mode under strain, with no measurement on strained rutile, in r²SCAN+rVV10, PBEsol and the LDA: 3 changes are off by 113%, 121% and 62% of their mean size (mark 50%); the sign is right in 3, 3 and 3 of 3 (mark 100%). That misses.", "SrTiO₃'s permittivity between ±1 MV/cm at room temperature, from a fit that is probably extrapolated, and which of two directions in rutile a field lowers more, in r²SCAN+rVV10, PBEsol and the LDA: 1 value is off by 39%, 54% and 17%, or with signs 39%, 54% and 17% (mark 30%); the sign is right in 1, 1 and 1 of 1 (mark 100%). That misses.", "Undoped oxides' soft modes at room temperature, in r²SCAN+rVV10, PBEsol and the LDA: 11 values are off by a mean 17%, 27% and 15%, or with signs −14%, −27% and −9% (mark 15%). That misses.", "Lattice constants from rutile to RuO₂, IrO₂ and SnO₂, in r²SCAN+rVV10, PBEsol and the LDA: 6 changes are off by 10%, 17% and 16% of their mean size (mark 20%); the sign is right in 6, 6 and 6 of 6 (mark 100%). That passes.", "Undoped oxides' lattice constants at room temperature, in r²SCAN+rVV10, PBEsol and the LDA: 12 values are off by a mean 0.2%, 0.3% and 1.2%, or with signs −0.2%, −0.3% and −1.2% (mark 0.5%). That passes.", "Undoped oxides' optical permittivity, which for the first method is PBEsol's on its structure, in r²SCAN+rVV10, PBEsol and the LDA: 7 values are off by a mean 15%, 16% and 15%, or with signs 15%, 16% and 15% (mark 10%). That misses.", "Undoped oxides' gaps, mostly optical ones, in HSE06, the dielectric-dependent hybrid, r²SCAN+rVV10, PBEsol and the LDA: 18 values are off by a mean 8%, 6%, 29%, 42% and 40%, or with signs −2.6%, 3.0%, −29%, −42% and −40% (mark 10%); 11 changes are off by 38%, 20%, 38%, 48% and 43% of their mean size (mark 50%); the sign is right in 10, 11, 10, 9 and 10 of 11 (mark 80%). That passes.", "A ferroelectric cell's permittivity is that of one frozen domain. So a dopant or strain that makes it more polar can lower it here, and yet raise it at room temperature, by bringing the Curie point nearer. No such permittivity has a check against measurements.", "A finer k-mesh moved a soft mode's force constant by up to 0.1 eV/Å² in rutile, anatase and SrTiO₃, which is about 3% of a permittivity of 100, and 30% of one of 1,000. Equivalent axes can differ by as much. Four cases were repeated whole on finer meshes, which moved their gaps by under 1%.", "In the first 63 repeats in Quantum ESPRESSO, with other potentials, PBEsol's 1/ε differed by a median 3%. Soft crystals differed more: KTaO₃'s permittivity was about 330 here and 2,500 there, and BaO's 109 and 75.", "The learned potential slightly favours polar forms. Of the first 135 cells that were searched again from another seed, two ended lower, by 1 and 4 meV per formula unit. "], "doubts": ["Some of these results are doubtful; see the notes after them."], "static_permittivity_normal_to_the_film": {"r²SCAN+rVV10": 20.1, "PBEsol": 22.7, "LDA": 26.1}, "static_permittivity_along_a_b_c": {"r²SCAN+rVV10": [156, 156, 20.1], "PBEsol": [167, 167, 22.7], "LDA": [108, 108, 26.1]}, "mean_static_permittivity": {"r²SCAN+rVV10": 111, "PBEsol": 119, "LDA": 80.6}, "optical_permittivity_along_a_b_c": {"PBEsol on the r²SCAN+rVV10 structure": [6.29, 6.29, 5.35], "PBEsol": [6.32, 6.32, 5.42], "LDA": [6.44, 6.44, 5.62]}, "normal to the film": {"static_permittivity's_numerical_range": {"r²SCAN+rVV10": [20.0, 20.3], "PBEsol": [22.4, 22.9], "LDA": [25.9, 26.4]}, "permittivity_between_fields_of_±1_MV_per_cm": {"r²SCAN+rVV10": 20.1, "PBEsol": 22.4, "LDA": 26.1}, "polarisation_gained_in_each_field_uC_per_cm2": {"r²SCAN+rVV10": [1.69, 1.69], "PBEsol": [1.92, 1.88], "LDA": [2.3, 2.15]}, "energy_stored_in_each_field_J_per_cm3": {"r²SCAN+rVV10": [0.83, 0.86], "PBEsol": [0.95, 0.93], "LDA": [1.16, 1.08]}}, "soft_mode_along_a_b_c_per_cm": {"r²SCAN+rVV10": [127, 127, 175], "PBEsol": [123, 123, 164], "LDA": [158, 158, 177]}, "its_share_of_the_ions'_permittivity": {"r²SCAN+rVV10": [0.97, 0.97, 0.43], "PBEsol": [0.98, 0.98, 0.45], "LDA": [0.97, 0.97, 0.36]}, "the_cell's_lowest_and_highest_optical_vibration_per_cm": {"PBEsol": [97, 787]}, "gap_eV": {"r²SCAN+rVV10": 2.27, "PBEsol": 1.87, "LDA": 1.86, "HSE06": 3.39, "dielectric-dependent hybrid": 3.37}, "dielectric-dependent_hybrid's_share_of_exact_exchange": 0.167, "space_group": {"r²SCAN+rVV10": "P4mm, with a polar distortion", "PBEsol": "P4mm, with a polar distortion", "LDA": "P4mm, with a polar distortion"}, "a_b_c_A": {"r²SCAN+rVV10": [3.91, 3.91, 4.158], "PBEsol": [3.9, 3.9, 4.132], "LDA": [3.864, 3.864, 4.064]}, "angles_deg": {"r²SCAN+rVV10": [90.0, 90.0, 90.0], "PBEsol": [90.0, 90.0, 90.0], "LDA": [90.0, 90.0, 90.0]}, "volume_per_formula_unit_A3": {"r²SCAN+rVV10": 63.56, "PBEsol": 62.85, "LDA": 60.69}, "mean_polar_shift_of_Ti_along_a_b_c_A": {"r²SCAN+rVV10": [0.0, 0.0, -0.209], "PBEsol": [0.0, 0.0, -0.201], "LDA": [0.0, 0.0, -0.17]}, "polarisation_of_the_ions'_shifts_by_formal_charges_uC_per_cm2": {"r²SCAN+rVV10": 27.6, "PBEsol": 27.1, "LDA": 23.4}, "mean_angle_at_the_anions_that_join_octahedra_deg": {"r²SCAN+rVV10": 172.8, "PBEsol": 172.9, "LDA": 173.9}, "as_a_film": {"normal_along_a_b_c": [0.0, 0.0, 1.0], "electrode's_a_A": {"r²SCAN+rVV10": [3.91], "PBEsol": [3.9], "LDA": [3.864]}, "strain_of_a_that_sets_the_plane_percent": {"r²SCAN+rVV10": [-2.4], "PBEsol": [-2.26], "LDA": [-2.12]}, "mean_stress_in_the_plane_GPa": {"r²SCAN+rVV10": -4.5, "PBEsol": -4.3, "LDA": -5.8}, "energy_over_the_stress-free_cell_meV_per_formula_unit": {"r²SCAN+rVV10": 33.3, "PBEsol": 29.7, "LDA": 39.1}}, "what_explains_them_in_r²SCAN+rVV10": {"by_element": {"Ba": {"mean_bond_A": 2.815, "shortest_bond_A": 2.77, "coordination": 11.7, "largest_shift_A": 0.13, "mean_PBEsol_born_charge_along_a_b_c_e": [2.76, 2.76, 2.9]}, "Ti": {"mean_bond_A": 1.935, "shortest_bond_A": 1.822, "coordination": 5.1, "largest_shift_A": 0.21, "mean_PBEsol_born_charge_along_a_b_c_e": [6.96, 6.96, 5.02]}, "O": {"largest_shift_A": 0.05, "mean_PBEsol_born_charge_along_a_b_c_e": [-3.24, -3.24, -2.64]}}, "framework's_bonds": {"ideal": 24, "lost": 0, "new": 0}, "valence_edge": {"over_the_mean_potential_at_the_oxygen_cores_eV": 122.32, "elements'_shares": {"O": 0.99}}, "conduction_edge": {"over_the_mean_potential_at_the_oxygen_cores_eV": 124.59, "elements'_shares": {"Ti": 0.97}}}, "changes": {"from": "perovskite BaTiO₃, as a (001) film at 0% biaxial strain", "1000 over the static permittivity normal to the film": {"r²SCAN+rVV10": 29.1, "PBEsol": 26.1, "LDA": 27.3, "methods_agree_on_the_sign": "yes"}, "1000 over the mean static permittivity": {"r²SCAN+rVV10": -11.3, "PBEsol": -9.3, "LDA": 1.3, "methods_agree_on_the_sign": "no"}, "the permittivity between fields of ±1 MV/cm normal to the film": {"r²SCAN+rVV10": -32.2, "PBEsol": -42.5, "LDA": -233.9, "methods_agree_on_the_sign": "yes"}, "the gap, in eV": {"r²SCAN+rVV10": -0.48, "PBEsol": -0.44, "LDA": -0.27, "HSE06": -0.47, "dielectric-dependent hybrid": -0.5, "methods_agree_on_the_sign": "yes"}}, "r²SCAN+rVV10_structure": {"cell_A": [[3.91, 3.91, 0.0], [3.91, -3.91, 0.0], [0.0, 0.0, -8.317]], "fractional_positions": {"Ba": "0.0000 0.0000 0.5074; 0.0000 0.0000 0.0074; 0.5000 0.5000 0.5074; 0.5000 0.5000 0.0074", "Ti": "0.0000 0.5000 0.7670; 0.0000 0.5000 0.2670; 0.5000 0.0000 0.7670; 0.5000 0.0000 0.2670", "O": "0.0000 0.5000 0.4860; 0.0000 0.5000 0.9860; 0.2500 0.2500 0.7448; 0.5000 0.0000 0.4860; 0.2500 0.2500 0.2448; 0.5000 0.0000 0.9860; 0.2500 0.7500 0.7448; 0.2500 0.7500 0.2448; 0.7500 0.2500 0.7448; 0.7500 0.7500 0.7448; 0.7500 0.2500 0.2448; 0.7500 0.7500 0.2448"}}, "notes_on_the_results": {"doubts": ["In r²SCAN+rVV10, PBEsol and the LDA the cell is polar, so its permittivity may be a frozen ferroelectric's, and far from that at room temperature."]}, "run_times": ["a search with the learned potential PET-MAD, 3 runs (20 atoms): 73 to 105 s each on 16 vCPUs (AMD EPYC, Intel Xeon).", "PBEsol relaxation in VASP, 7 runs (20 atoms): 95 to 1,332 s each on 16 vCPUs (AMD EPYC, Intel Xeon).", "PBEsol forces on displaced atoms in VASP, 3 runs (20 atoms): 686 to 845 s each on 16 vCPUs (AMD EPYC).", "r²SCAN+rVV10 relaxation in VASP, 3 runs (20 atoms): 558 to 2,132 s each on 16 vCPUs (AMD EPYC, Intel Xeon).", "PBEsol permittivity and Born charges by perturbation theory in VASP, 3 runs (20 atoms): 560 to 1,120 s each on 16 vCPUs (AMD EPYC, Intel Xeon).", "r²SCAN+rVV10 forces on displaced atoms in VASP, 4 runs (20 atoms): 675 to 859 s each on 16 vCPUs (AMD EPYC).", "r²SCAN+rVV10 relaxation under constant forces in VASP, 2 runs (20 atoms): 475 to 512 s each on 16 vCPUs (AMD EPYC).", "r²SCAN+rVV10 levels on a fine mesh in VASP (20 atoms): 397 s on 16 vCPUs (AMD EPYC).", "PBEsol relaxation under constant forces in VASP, 2 runs (20 atoms): 191 to 210 s each on 16 vCPUs (AMD EPYC).", "PBEsol levels on a fine mesh in VASP, 3 runs (20 atoms): 183 to 291 s each on 16 vCPUs (AMD EPYC).", "LDA relaxation in VASP, 3 runs (20 atoms): 174 to 1,963 s each on 16 vCPUs (AMD EPYC, Intel Xeon).", "LDA forces on displaced atoms in VASP, 2 runs (20 atoms): 358 to 547 s each on 16 vCPUs (AMD EPYC).", "LDA permittivity and Born charges by perturbation theory in VASP (20 atoms): 676 s on 16 vCPUs (AMD EPYC).", "LDA relaxation under constant forces in VASP, 2 runs (20 atoms): 171 to 216 s each on 16 vCPUs (AMD EPYC).", "LDA levels on a fine mesh in VASP (20 atoms): 244 s on 16 vCPUs (AMD EPYC).", "HSE06 single point in VASP, 2 runs (20 atoms): 332 to 410 s each on 32 vCPUs (AMD EPYC, Intel Xeon).", "dielectric-dependent hybrid single point in VASP (20 atoms): 404 s on 32 vCPUs (AMD EPYC)."]}